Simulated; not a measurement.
{"formula": "Ba2Pt6SnSi", "space_group": "C2/m", "property": "electric field gradients and quadrupole couplings", "method": {"name": "r²SCAN", "program": "dft", "known_error": "These runs use's own PAW data, which differ from the ground state's."}, "notes": ["The gradients are for atoms at rest. Vzz is the tensor's principal value of largest size. A coupling is the size of eQVzz/h, for the isotope's tabulated quadrupole moment Q (Stone, IAEA, INDC(NDS)-0833, 2021). A site's number counts its element's sites in the structure's order.", "Spin–orbit coupling is left out, which can move the gradients at and beside Pt and Sn. In our tests it moved some heavy elements' by next to nothing, and Bi's in Bi₂Se₃ by over half."], "caution": "Some of these results are doubtful; see the notes after them.", "values": {"sites": {"Ba": {"Vzz_1e21_V_per_m2": 4.43, "asymmetry": 0.43, "isotope": "137Ba", "quadrupole_coupling_size_MHz": 25.3, "highest_NQR_line_MHz": 13.0}, "Pt1": {"Vzz_1e21_V_per_m2": -20.1, "asymmetry": 0.01, "Vzz_axis": "at 20° to its shortest bond (to Si)"}, "Pt2": {"Vzz_1e21_V_per_m2": -21.1, "asymmetry": 0.26, "Vzz_axis": "at 31° to its shortest bond (to Si)"}, "Sn": {"Vzz_1e21_V_per_m2": -16.5, "asymmetry": 0.22}, "Si": {"Vzz_1e21_V_per_m2": -3.38, "asymmetry": 0.3}}}, "structure": {"cell": {"a": 12.2, "b": 5.699, "c": 8.31, "beta": 128.84}, "sites": [["Ba", "4i", 0.252, 0, 0.8132], ["Pt", "4i", 0.2547, 0, 0.3706], ["Pt", "8j", 0.0368, 0.2497, 0.3031], ["Sn", "2a", 0, 0, 0], ["Si", "2d", 0, 0.5, 0.5]], "relaxed_in": "r²SCAN", "starting_structure": "a calculated one from the Alexandria database"}, "ground_state": {"method": "r²SCAN", "program": "dft", "energy_above_hull_meV_per_atom": 36, "magnetic_order": "none"}, "notes_on_the_results": {"notes": ["By Löwdin's projections in the DFT code, Pt1's d orbitals hold 9.08 electrons, and dxy + dx²−y² − (dxz + dyz)/2 − dz² is +0.21, with z along the axis of Vzz; Pt2's d orbitals hold 9.11 electrons, and dxy + dx²−y² − (dxz + dyz)/2 − dz² is +0.18, with z along the axis of Vzz. These counts move charge from anions to cations, so they compare only between sites with like neighbours, and to about 0.03 electron. A positive imbalance makes Vzz more positive, but uneven p orbitals, which aren't counted, often outweigh it.", "The gradient at Pt1 and Pt2 is what is left of large parts that cancel.", "At Ba, Sn and Si, a coarser mesh of k-points may change the gradient by up to a quarter, or by 0.04 × 10²¹ V/m² where it is small.", "We haven't compared a gradient at Pt1 and Pt2 with measurement, so the known error doesn't cover it."]}, "run_times": {"this_property": ["r²SCAN single point with electric field gradients (10 atoms, 1,792 k-points): 91 s on 16 vCPUs (Intel Xeon).", "r²SCAN single point with electric field gradients on a coarser k-mesh as a check (10 atoms, 864 k-points): 3.8 min on 4 vCPUs (Intel Xeon).", "r²SCAN single point (10 atoms, 400 k-points): 19 s on 16 vCPUs (AMD EPYC).", "Together these used 44 vCPU-minutes."]}}